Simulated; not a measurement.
{"formula": "In3HfF7", "space_group": "Cm", "property": "refractive index and optical absorption", "method": {"name": "r²SCAN by independent particles, moved to HSE06's gap, without excitons, local fields, phonons or spin–orbit coupling", "program": "dft", "known_error": "In our tests on 54 crystals with direct gaps over 1.2 eV, it missed the refractive index measured below the gap by 3% on average, while Abbe numbers were about a quarter too high, and absorption near the edge was often only half the measured."}, "notes": ["Local fields would lower the index and the absorption most for light polarised perpendicular to its layers. In our tests on four layered semiconductors, that index less the one within the layers was 0.2 to 0.6 too high, so a large birefringence may be half the real one, and a small one many times too small or of the wrong sign.", "The onsets share the error of HSE06's gap. In our tests on 31 oxides and halides of Zn, Cd, Ga, In, Ge, Sn or Sb, HSE06's gap was nearly always narrower than the measured one, by 0.55 eV on average.", "Coordinates of k are in the reciprocal axes of the conventional cell.", "The remaining notes are on the crystal's structure and ground state.", "The gap of a halide in r²SCAN is typically 25 to 35% too narrow, by our tests."], "caution": "The crystal's structure or ground state is in some doubt; see the notes after the results.", "structure": {"cell": {"a": 8.403, "b": 8.125, "c": 7.126, "beta": 115.85}, "sites": [["In", "2a", 0, 0, 0], ["In", "4b", 0.0186, 0.2328, 0.5339], ["Hf", "2a", 0.5447, 0, 0.1023], ["F", "2a", 0.018, 0, 0.3307], ["F", "2a", 0.4137, 0, 0.2831], ["F", "2a", 0.6963, 0, 0.9519], ["F", "4b", 0.197, 0.3234, 0.3047], ["F", "4b", 0.3905, 0.1781, 0.9299]], "relaxed_in": "r²SCAN", "starting_structure": "a calculated one from the Alexandria database"}, "values": {"refractive_index_at_long_wavelengths": 1.87, "electronic_permittivity": 3.51, "refractive_index_at_589_nm": 1.97, "refractive_index_at_589_nm_by_polarisation": {"nearly perpendicular to the bc plane": 1.87, "along b": 1.99, "at 8° from c": 2.05}, "birefringence_at_long_wavelengths": 0.13, "birefringence_at_589_nm": 0.183, "abbe_number": 12, "onset_of_direct_absorption_at_1_per_μm_eV": 3.61, "onset_above_band_gap_eV": 0.48, "onset_of_direct_absorption_at_10_per_μm_eV": 3.7, "direct_absorption_at_589_nm_per_μm": 0, "efficiency_of_an_ideal_solar_cell_0.5_μm_thick_by_direct_absorption_percent": 0.7}, "ground_state": {"method": "r²SCAN", "program": "dft", "energy_above_hull_meV_per_atom": 56, "magnetic_order": "none"}, "notes_on_the_results": {"notes": ["Every transition is moved up by 0.50 eV, which makes the least direct gap 3.61 eV, as in HSE06. The band gap in HSE06 is 3.13 eV, and without phonons nothing is absorbed between the two.", "The transition across r²SCAN's least direct gap, at a point near k = (0.81, 0, −0.22), is allowed: its Kane energy 2|p|²/m is 1.32 eV, as a mean over polarisations.", "Some polarisation reaches 1 per μm at 3.61 eV, and at 3.71 eV all of them do, a spread of 0.10 eV. The first polarisation lies at 9° from c and the last nearly perpendicular to the bc plane, 89° apart.", "Up to 11 eV, the mean ε₂, smoothed, has peaks of 4.8 at 4.2 eV, 4.7 at 5.2 eV and 3.4 at 9.8 eV.", "Sunlight (AM1.5G) offers 1.2 mA/cm² above the band gap of 3.13 eV, of which a film 500 nm thick on a mirror, with no reflection at its front, absorbs 0.3 by direct transitions. With only the radiative loss of a perfect absorber with that gap, a film's efficiency would be 0.7%. With so indirect a gap a real film also absorbs with a phonon's help, as silicon does, and could be far more efficient.", "The remaining notes are on the crystal's structure and ground state.", "The crystal's relaxation moved far from the starting structure."]}, "run_times": {"this_property": ["HSE06 single point with band energies (11 atoms, 45 k-points, bands at 9 k-points): 35 s on 16 vCPUs (AMD EPYC).", "r²SCAN single point with independent-particle optics, 2 runs (11 atoms, 100 k-points): 32 s (1 k-point for the optics, 26 empty bands) and 8.7 min (48 empty bands) on 4 vCPUs (AMD EPYC).", "Together these used 46 vCPU-minutes."]}}